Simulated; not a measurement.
{"formula": "PbP6N12H4", "space_group": "Fmm2", "property": "spin–orbit splittings at the band edges", "method": {"name": "r²SCAN with spin–orbit coupling", "program": "dft", "known_error": "In our tests on 11 semiconductors with no atom heavier than tellurium, r²SCAN's split-off energies were typically 5% under the measured ones (in Carrier and Wei, arXiv:cond-mat/0403409), while its gaps are usually too narrow, and its spin splittings have had only one test against measurement (Sakano et al., arXiv:1205.3005)."}, "notes": ["The bands, and so the gap, were made self-consistent with spin–orbit coupling, with no atom moved.", "Coordinates of k are in the reciprocal axes of the conventional cell.", "The remaining notes are on the crystal's structure and ground state.", "The gap in r²SCAN is typically 20 to 30% too narrow, by our tests.", "With spin–orbit coupling a gap in r²SCAN is usually too narrow, so it needn't be nearer the real one than the gap without."], "structure": {"cell": {"a": 8.708, "b": 23.028, "c": 4.949}, "sites": [["Pb", "4a", 0, 0, 0.002], ["P", "8c", 0, 0.2145, 0.4437], ["P", "16e", 0.1633, 0.0984, 0.4918], ["N", "8c", 0, 0.0727, 0.5809], ["N", "8c", 0, 0.2285, 0.125], ["N", "16e", 0.148, 0.1717, 0.5187], ["N", "16e", 0.1993, 0.0788, 0.1858], ["H", "16e", 0.2475, 0.1916, 0.0072]], "relaxed_in": "r²SCAN", "starting_structure": "a guess, made by putting other elements into another crystal's structure, and relaxing or resizing it with learned potentials"}, "values": {"r²SCAN_gap_without_the_coupling_eV": 4.24, "r²SCAN_gap_with_the_coupling_eV": 3.52, "valence_top_at": "Γ", "conduction_bottom_at": "near k = (0.67, 1, 0)", "valence_spin_splitting_meV": 0, "valence_spin_splitting_coefficient_α_eV_Å": "under 0.05", "conduction_spin_splitting_meV": 220}, "ground_state": {"method": "r²SCAN", "program": "dft", "energy_above_hull_meV_per_atom": 0, "magnetic_order": "none"}, "notes_on_the_results": {"notes": ["Without the coupling, the conduction edge at the zone-boundary point k = (1, 1, 0) has three levels within 849 meV. With it, the second pair of levels there lies 1.18 eV higher than the first, and the third 1.57 eV higher. The closest fit to one threefold level has a split-off energy of 1.23 eV. That doesn't count as a value, since levels so far apart may be unrelated, and fit by chance.", "Without the coupling, the valence edge isn't a threefold level that lies clear of the other bands, so it gets no split-off energy.", "Spins at the valence edge: the band's two branches lie within 1 meV of each other. Near Γ they have no splitting that is linear in k, or one with a coefficient under 0.05 eV Å. The fit gives about 0.007, which is too small to be resolved here.", "Spins at the conduction edge: the band's two branches lie 224 meV apart, with their spins along [0 1 0]. The edge is a valley away from the k-points at which time reversal makes them meet, so it has no linear coefficient. Of such points the band comes nearest to the edge at the zone-boundary point k = (1, 1, 0), 78 meV higher, near which its branches part by 2αk, with α of 0.60 eV Å along [1 0 0], 0.08 along [0 1 0], and next to nothing at right angles to both."]}, "run_times": {"this_property": ["r²SCAN+SOC single point with band energies (23 atoms, 36 k-points, with a search for the band edges over many further k-points): 38 s on 16 vCPUs (AMD EPYC)."]}}